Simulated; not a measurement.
{"formula": "Zr4Ru5Al", "space_group": "P4/mmm", "property": "relaxed structure and formation energy", "method": {"name": "r²SCAN", "program": "dft", "known_error": "On alloys and other crystals with few anions or none in our tests, it missed measured formation enthalpies by 0.05 eV per atom and volumes by 1.5% on average. Its competing phases and elements may have used any of our builds. Put on one zero, their energies agreed within 0.13 meV per atom in nine of ten, but about one magnetic run in fifty ended in another state."}, "notes": ["A learned potential took the relaxation's first steps, and DFT finished it. No distortion of lower symmetry was looked for, except any that an order of spins or orbitals brings, so the crystal may be unstable against one.", "The hull is built from a list of measured and predicted phases of these elements, in the same method. Most of those were relaxed by a learned potential and then loosely by DFT, which in a few left the potential's cell as it was.", "In our tests the cohesive energies of 22 transition metals missed by 0.4 eV per atom on average, and a compound carries its elements' errors in proportion.", "The states at the Fermi level are averaged over about 0.1 eV.", "A label such as Zr1 counts that element's sites, in the structure's order.", "The formation energy is relative to ω-Zr (lower in r²SCAN than its usual form), hcp Ru and fcc Al.", "Our list of phases has no other structure of this formula, so none was compared."], "structure": {"cell": {"a": 3.225, "c": 15.915}, "sites": [["Zr", "2g", 0, 0, 0.1038], ["Zr", "2g", 0, 0, 0.3115], ["Ru", "1c", 0.5, 0.5, 0], ["Ru", "2h", 0.5, 0.5, 0.2049], ["Ru", "2h", 0.5, 0.5, 0.4094], ["Al", "1b", 0, 0, 0.5]], "relaxed_in": "r²SCAN", "before_relaxation": {"source": "a calculated one from the Open Quantum Materials Database", "space_group": "P4/mmm", "cell": {"a": 3.246, "c": 16.005}, "sites": [["Zr", "2g", 0, 0, 0.1037], ["Zr", "2g", 0, 0, 0.3114], ["Ru", "1c", 0.5, 0.5, 0], ["Ru", "2h", 0.5, 0.5, 0.2052], ["Ru", "2h", 0.5, 0.5, 0.4098], ["Al", "1b", 0, 0, 0.5]]}}, "values": {"formation_energy_eV_per_atom": -0.725, "energy_above_hull_meV_per_atom": 21, "cohesive_energy_eV_per_atom": 6.51, "band_gap_eV": 0.0, "states_at_fermi_level_per_eV_per_atom": 0.23, "unenhanced_sommerfeld_coefficient_mJ_per_K2_per_mol_of_atoms": 0.55, "density_g_per_cm3": 9.0, "volume_Å3_per_atom": 16.55, "magnetic_order": "none", "dimensions_of_bonding": 3, "is_polar": false, "nearest_neighbours_Å": {"Ru–Al": 2.7, "Zr–Ru": 2.76}, "neighbours": {"Zr1": "8 Ru (4 at 2.79 and 4 at 2.82 Å) and 6 Zr (4 at 3.22, 1 at 3.30 and 1 at 3.31 Å)", "Zr2": "8 Ru (4 at 2.76 and 4 at 2.84 Å), 1 Al at 3.00 Å and 5 Zr (4 at 3.22 and 1 at 3.31 Å)", "Ru1": "8 Zr at 2.82 Å and 6 Ru (4 at 3.22 and 2 at 3.26 Å)", "Ru2": "8 Zr (4 at 2.79 and 4 at 2.84 Å) and 6 Ru (4 at 3.22, 1 at 3.25 and 1 at 3.26 Å)", "Ru3": "4 Al at 2.70 Å, 4 Zr at 2.76 Å and 6 Ru (1 at 2.88, 4 at 3.22 and 1 at 3.25 Å)", "Al": "8 Ru at 2.70 Å and 2 Zr at 3.00 Å"}, "shortest_distances_of_other_pairs_Å": {"Al–Al": 3.22}, "lowest_mixture_of_other_formulas": [{"formula": "Zr5Ru6Al", "space_group": "Immm", "share_of_atoms": 0.6, "formation_energy_eV_per_atom": -0.742, "structure_is_from": "Alexandria"}, {"formula": "Zr3Ru4Al", "space_group": "R-3m", "share_of_atoms": 0.4, "formation_energy_eV_per_atom": -0.751, "structure_is_by_analogy": true}], "energy_above_that_mixture_meV_per_atom": 21}, "notes_on_the_results": {"notes": ["The relaxed crystal is itself among the listed phases, one from OQMD.", "No lower state came from starting with parallel spins."]}, "run_times": {"relaxation_and_ground_state": ["The learned potential PET-MAD, first guess at the structure, which DFT may not use (10 atoms): 12 s on 4 vCPUs (AMD EPYC).", "r²SCAN single point, 5 runs (10 atoms): from 9 s (50 k-points, spin-polarised) to 16 s (256 k-points, spin-polarised, light settings) on 4 vCPUs (AMD EPYC), summing to 64 s.", "r²SCAN relaxation, 2 runs (10 atoms): 10 s (512 k-points, 4 steps) and 12 s (256 k-points, 5 steps) on 16 vCPUs.", "r²SCAN single point with band energies (10 atoms, 288 k-points, bands at 145 k-points): 10 s on 16 vCPUs (AMD EPYC).", "Together these used 14 vCPU-minutes."]}}